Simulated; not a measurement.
{"formula": "RbGdTe2O8", "space_group": "C2/c", "property": "relaxed structure and formation energy", "method": {"name": "r²SCAN", "program": "our DFT code", "known_error": "On oxides and halides in our tests, it missed measured formation enthalpies by 0.07 eV per atom and volumes by 1% on average. Its competing phases and elements may have used any of our builds. Put on one zero, their energies agreed within 0.13 meV per atom in nine of ten, but about one magnetic run in fifty ended in another state."}, "notes": ["A learned potential took the relaxation's first steps, and DFT finished it. No distortion of lower symmetry was looked for, except any that an order of spins or orbitals brings, so the crystal may be unstable against one.", "The values with spin–orbit coupling rest on a further run, with no atom moved and the spins started along c. All the others leave it out. In our tests on six compounds, our DFT code and VASP differed by 0.01 eV per atom on average in the coupling's effect on the formation energy.", "The hull is built from a list of measured and predicted phases of these elements, in the same method. Most of those were relaxed by a learned potential and then loosely by DFT, which in a few left the potential's cell as it was.", "A label such as O1 counts that element's sites, in the structure's order.", "Our list of phases has no other structure of this formula, so none was compared.", "The gap in r²SCAN is typically 20 to 30% too narrow, by our tests.", "r²SCAN can choose the wrong magnetic order, or give one to a crystal that really has none."], "caution": "Some of these results are doubtful; see the notes after them.", "values": {"formation_energy_eV_per_atom": -1.837, "energy_above_hull_meV_per_atom": 0, "cohesive_energy_eV_per_atom": 4.51, "band_gap_eV": 2.75, "gap_is_direct": false, "least_direct_gap_eV": 2.77, "density_g_per_cm3": 6.38, "volume_Å3_per_atom": 13.57, "magnetic_order": "antiferromagnetic", "kind_of_order_is_decided_in_this_method": false, "net_moment_μB_per_formula_unit": 0.0, "formation_energy_with_spin_orbit_eV_per_atom": -1.825, "band_gap_with_spin_orbit_eV": 2.76, "dimensions_of_bonding": 3, "is_polar": false, "nearest_neighbours_Å": {"Te–O": 1.84, "Gd–O": 2.22, "Rb–O": 2.84}, "neighbours": {"Rb": "12 O (10 at 2.84 to 3.02 and 2 at 3.50 Å) [2 more O at 3.75 Å]", "Gd": "8 O (6 at 2.22 to 2.42 and 2 at 2.87 Å)", "Te": "6 O at 1.84 to 2.06 Å [TeO₆ octahedron, uneven bonds, angles 76 to 104°]", "O1": "2 Te at 1.97 and 2.06 Å (104° apart), 1 Gd at 2.42 Å and 1 Rb at 3.02 Å", "O2": "1 Te at 1.84 Å, 1 Gd at 2.22 Å and 2 Rb at 2.84 and 3.50 Å", "O3": "2 Te at 1.97 Å (135° apart) and 2 Rb at 2.92 and 2.99 Å", "O4": "1 Te at 1.86 Å, 2 Gd at 2.35 and 2.87 Å and 1 Rb at 2.99 Å"}, "shortest_distances_of_other_pairs_Å": {"Rb–Gd": 3.64, "Rb–Te": 3.69}, "lowest_mixture_of_other_formulas": [{"formula": "Gd2TeO6", "space_group": "P2_12_12_1", "share_of_atoms": 0.375, "formation_energy_eV_per_atom": -2.719, "structure_is_from": "the Materials Project"}, {"formula": "RbTe2O6", "space_group": "C2/m", "share_of_atoms": 0.375, "formation_energy_eV_per_atom": -1.272, "structure_is_by_analogy": true}, {"formula": "Rb2Te2O7", "space_group": "Pbam", "share_of_atoms": 0.229, "formation_energy_eV_per_atom": -1.35, "structure_is_by_analogy": true}, {"formula": "O2", "space_group": "C2/m", "share_of_atoms": 0.021, "formation_energy_eV_per_atom": -0.028, "structure_is_from": "the Materials Project"}], "energy_above_that_mixture_meV_per_atom": -30}, "structure": {"cell": {"a": 10.672, "b": 10.829, "c": 7.279, "beta": 129.28}, "sites": [["Rb", "4e", 0, 0.2004, 0.25], ["Gd", "4e", 0, 0.7862, 0.25], ["Te", "8f", 0.1907, 0.4889, 0.6973], ["O", "8f", 0.0222, 0.3922, 0.9697], ["O", "8f", 0.1288, 0.0822, 0.686], ["O", "8f", 0.1824, 0.4308, 0.4327], ["O", "8f", 0.224, 0.1602, 0.141]], "relaxed_in": "r²SCAN", "before_relaxation": {"source": "a guess, made by putting other elements into another crystal's structure, and relaxing or resizing it with learned potentials", "space_group": "C2/c", "cell": {"a": 10.754, "b": 10.833, "c": 7.279, "beta": 129.54}, "sites": [["Rb", "4e", 0, 0.2017, 0.25], ["Gd", "4e", 0, 0.787, 0.25], ["Te", "8f", 0.1904, 0.4905, 0.6971], ["O", "8f", 0.0193, 0.3924, 0.9661], ["O", "8f", 0.1336, 0.0878, 0.6885], ["O", "8f", 0.1821, 0.4321, 0.4332], ["O", "8f", 0.2173, 0.1565, 0.1381]]}}, "notes_on_the_results": {"notes": ["The lowest orders that were compared lie within 1 meV per magnetic atom of each other, so in this method the crystal would order only below about 10 K, if at all, unless other pairs of spins couple more strongly.", "Through its 8 O, Gd shares edges with 2 Gd and 2 Te, and corners with 6 Te. Through its 6 O, Te shares edges with 1 Gd and 1 Te, and corners with 3 Gd and 2 Te (Te–O–Te 135°). That count leaves out Rb.", "The formation energy is relative to bcc Rb, ferromagnetic hcp Gd, trigonal Te and O₂ molecules.", "The relaxed crystal is itself among the listed phases, one built by analogy with a form of RbGdW₂O₈.", "The magnetic order is undecided, since the lowest states are too close to rank with confidence.", "The gap depends on the order: in r²SCAN and on the same k-points, another state, with a net moment of 7.0 μB per formula unit, has a gap that is 0.07 eV narrower.", "The band gap is indirect, from a point near k = (0.42, 0, −0.17) to Γ. At their nearest, the two edges' k-points lie 0.25 Å⁻¹ apart. The least direct gap lies at Γ. Here k is in the reciprocal axes of the conventional cell."]}, "run_times": {"relaxation_and_ground_state": ["The learned potential PET-OMat, first guess at the structure, which DFT may not use (24 atoms): 6 s on 4 vCPUs (AMD EPYC).", "Our DFT code, r²SCAN single point, 7 runs (24 atoms, spin-polarised): from 22 s (24 k-points, light settings) to 37 s (3×3×3 k-mesh, light settings) on 4 vCPUs (Intel Xeon), summing to 3.0 min.", "Our DFT code, r²SCAN single point, 9 runs (spin-polarised): from 9 s (48 atoms, 12 k-points, light settings) to 39 s (24 atoms, 5×5×5 k-mesh) on 16 vCPUs (Intel Xeon), summing to 2.6 min.", "Our DFT code, r²SCAN relaxation (24 atoms, 32 k-points, spin-polarised, 7 steps): 28 s on 16 vCPUs (Intel Xeon).", "Our DFT code, r²SCAN single point with band energies, 3 runs (24 atoms, spin-polarised): from 20 s (3×3×3 k-mesh, bands at 13 k-points) to 60 s (5×5×5 k-mesh, bands at 74 k-points) on 16 vCPUs, summing to 2.1 min.", "Our DFT code, r²SCAN+SOC single point with band energies (24 atoms, 3×3×3 k-mesh, bands at 13 k-points): 83 s on 16 vCPUs (Intel Xeon).", "Together these used 2.0 vCPU-hours."]}}